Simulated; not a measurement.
{"formula": "BaP2O6", "space_group": "P2_12_12_1", "property": "electronic permittivity and Born charges", "method": {"name": "HSE06 perturbation theory, with the ions held, on the structure from r²SCAN", "program": "dft", "known_error": "In our tests of HSE06 on 19 crystals without moments, the electronic permittivity was typically 2% from the measured one, and at worst 35% too low."}, "notes": ["The indices and the reflectance, at normal incidence, hold well below the gap and above the vibrations, and the polarisability is by Clausius and Mossotti's relation. A single permittivity is a mean over directions, and the single index and the reflectance follow from the mean electronic permittivity. The principal indices are listed lowest first, and the birefringence is their spread.", "Tensors have x along a and y in the plane of a and b, and a Born tensor is that of the atom at its site's listed position, with a row for each direction of the field. An element's sites are numbered in the structure's order.", "The structure's stability wasn't tested in HSE06.", "The remaining notes are on the crystal's structure and ground state.", "The gap in r²SCAN is typically 20 to 30% too narrow, by our tests."], "structure": {"cell": {"a": 4.511, "b": 8.35, "c": 13.434}, "sites": [["Ba", "4a", 0.0107, 0.0554, 0.124], ["P", "4a", 0.0368, 0.3234, 0.6536], ["P", "4a", 0.0412, 0.9711, 0.3952], ["O", "4a", -0.0003, 0.868, 0.7402], ["O", "4a", 0.0249, 0.882, 0.2994], ["O", "4a", 0.0309, 0.66, 0.8829], ["O", "4a", 0.0384, 0.3814, 0.0127], ["O", "4a", 0.1319, 0.6391, 0.1155], ["O", "4a", 0.1342, 0.9558, 0.9154]], "relaxed_in": "r²SCAN", "starting_structure": "a measured one from the Crystallography Open Database"}, "values": {"electronic_permittivity": 2.6, "refractive_index": 1.61, "principal_refractive_indices": [1.607, 1.612, 1.614], "birefringence": 0.006, "reflectance_below_the_gap": 0.055, "electronic_polarisability_Å3_per_formula_unit": 10.5, "electronic_permittivity_tensor": [[2.6, 0, 0], [0, 2.58, 0], [0, 0, 2.6]], "born_charges_e": [{"site": "Ba", "mean": 2.75, "tensor": [[2.75, -0.01, 0.03], [0.03, 2.65, 0.04], [0.06, -0.12, 2.84]]}, {"site": "P1", "mean": 3.48, "tensor": [[3.66, -0.26, 0.14], [0.35, 3.56, -0.09], [-0.06, -0.07, 3.22]]}, {"site": "P2", "mean": 3.42, "tensor": [[3.6, -0.29, 0.15], [0.33, 3.34, 0.16], [-0.07, -0.3, 3.32]]}, {"site": "O1", "mean": -1.52, "tensor": [[-1.46, -0.07, 0.07], [0, -1.13, 0.23], [0.07, 0.28, -1.98]]}, {"site": "O2", "mean": -1.49, "tensor": [[-1.0, 0.05, 0], [-0.04, -1.6, -0.3], [0.01, -0.09, -1.87]]}, {"site": "O3", "mean": -1.52, "tensor": [[-1.38, 0.12, -0.08], [0.23, -2.07, 0.34], [-0.02, 0.21, -1.11]]}, {"site": "O4", "mean": -1.57, "tensor": [[-1.33, 0.02, 0.17], [0.13, -1.42, -0.25], [0.23, -0.26, -1.96]]}, {"site": "O5", "mean": -1.77, "tensor": [[-2.48, -1.02, -0.45], [-0.78, -1.78, -0.16], [-0.36, -0.26, -1.05]]}, {"site": "O6", "mean": -1.78, "tensor": [[-2.37, -1.0, -0.26], [-0.76, -1.56, -0.34], [-0.18, -0.43, -1.41]]}]}, "measured": ["Measured on Ba(PO3)2 (amorphous): refractive index 1.5899 (at 546.06 nm, melt-quenched glass).", "Measured on Ba(PO3)2 (amorphous): refractive index 1.5899 (at 546.1 nm)."], "ground_state": {"method": "r²SCAN", "program": "dft", "energy_above_hull_meV_per_atom": 0, "magnetic_order": "none"}, "run_times": {"this_property": ["HSE06 single point (36 atoms, 6 k-points): 31 s on 16 vCPUs (AMD EPYC).", "HSE06 DFPT permittivity and Born charges with their ground state (36 atoms, 6 k-points): 9.3 min on 16 vCPUs (AMD EPYC).", "Together these used 2.6 vCPU-hours."]}}